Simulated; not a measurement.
{"formula": "Na3Mg2P5O16", "space_group": "P2/c", "property": "lattice thermal conductivity", "of": {"temperature_K": 300}, "method": {"name": "the phonons' Boltzmann equation with three-phonon, four-phonon and isotope scattering, and wave-like tunnelling between branches, on forces from r²SCAN", "program": "The DFT code, phono3py 4.13 and FourPhonon 1.3, with our own scripts for the force constants", "known_error": "In our test of r²SCAN near 300 K on 44 crystals that are bonded in three dimensions, it lay typically 13% above single crystals' measured values and 50% above polycrystals', and one in ten was off by a factor of 2."}, "notes": ["The conductivity is a mean over directions, for the perfect lattice as it is at 0 K, whether or not that survives to this temperature.", "The force constants were fitted to the forces in 70 randomly displaced supercells, with Born charges found by perturbation theory with r²SCAN.", "The strongest bonds set the cubic forces' share, which says little of a loosely held atom.", "The carriers' medians are weighted by the heat that each mode carries, and that of the free path needn't be the product of the other two. These medians follow whichever modes still carry the heat, so more scattering can raise them.", "Branches are counted from the lowest at each wavevector.", "The phonons' mesh has 75 wavevectors, and a listed mode's share of the heat is that of all its equivalent wavevectors together. The modes nearest Γ also stand for the longer waves that the mesh misses, so their shares, and those of the lowest frequencies, depend on the mesh. The four-phonon rates are sampled at random, so the lifetime and share of a mode that is scattered mostly that way can be far off.", "Tunnelling between branches is in the conductivity, and is left out of the shares of the heat and of the medians.", "An element's sites are numbered in the order in which the structure lists them.", "Wavevectors q are in the reciprocal axes of the conventional cell.", "The remaining notes are on the crystal's structure and ground state.", "The gap in r²SCAN is typically 20 to 30% too narrow, by our tests."], "values": {"conductivity_W_per_m_K": 1.6, "conductivity_by_axis_W_per_m_K": {"a": 1.6, "b": 1.6, "c": 1.7}, "principal_conductivities_W_per_m_K": [1.5, 1.6, 1.8], "isotopically_pure_conductivity_W_per_m_K": 1.6, "conductivity_in_100_nm_grains_W_per_m_K": 1.5, "conductivity_by_axis_within_one_100_nm_grain_W_per_m_K": {"a": 1.5, "b": 1.5, "c": 1.4}, "frequency_below_which_heat_is_carried_in_100_nm_grains_cm-1": {"50%": 64, "90%": 310}, "percent_of_heat_by_the_lowest_three_branches_in_100_nm_grains": 44, "lattice_thermal_diffusivity_mm2_per_s": 0.76, "isochoric_heat_capacity_MJ_per_m3_K": 2.15, "heat_carriers": {"median_free_path_nm": 9.8, "median_speed_km_per_s": 2.6, "median_lifetime_ps": 3.4, "percent_of_heat_capacity_that_carries_half_the_heat": 0.7}, "frequency_below_which_heat_is_carried_cm-1": {"50%": 58, "90%": 266}, "percent_of_heat_by_frequency_cm-1": {"0 to 50": 38, "50 to 100": 35, "100 to 150": 10, "150 to 200": 5, "200 to 250": 2, "250 to 300": 2, "300 to 350": 2, "350 to 400": 2, "400 to 450": 0, "450 to 500": 1, "over 500": 5}, "percent_of_heat_by_branch": {"1": 17, "2": 24, "3": 8, "4": 6, "5": 7, "6": 3, "7 to 156": 34}, "modes_that_carry_the_most_heat": [{"branch": 2, "at": "q = (0, 0, 1/3)", "equivalent_wavevectors": 2, "frequency_cm-1": 22, "speed_km_per_s": 3.5, "lifetime_ps": 37, "percent_of_heat": 7.2}, {"branch": 1, "at": "q = (0, 0, 1/3)", "equivalent_wavevectors": 2, "frequency_cm-1": 16, "speed_km_per_s": 2.9, "lifetime_ps": 34, "percent_of_heat": 4.2}, {"branch": 2, "at": "q = (0, 1/5, 1/3)", "equivalent_wavevectors": 4, "frequency_cm-1": 43, "speed_km_per_s": 3.5, "lifetime_ps": 5.4, "percent_of_heat": 3.4}, {"branch": 4, "at": "q = (0, 0, 1/3)", "equivalent_wavevectors": 2, "frequency_cm-1": 39, "speed_km_per_s": 5.8, "lifetime_ps": 6.1, "percent_of_heat": 3.1}, {"branch": 5, "at": "q = (0, 1/5, 1/3)", "equivalent_wavevectors": 4, "frequency_cm-1": 59, "speed_km_per_s": 3.5, "lifetime_ps": 4.8, "percent_of_heat": 3.0}, {"branch": 2, "at": "q = (0, 1/5, 0)", "equivalent_wavevectors": 2, "frequency_cm-1": 38, "speed_km_per_s": 3.7, "lifetime_ps": 6.9, "percent_of_heat": 2.9}, {"branch": 2, "at": "q = (1/5, 1/5, 0)", "equivalent_wavevectors": 4, "frequency_cm-1": 56, "speed_km_per_s": 2.6, "lifetime_ps": 7.2, "percent_of_heat": 2.8}, {"branch": 1, "at": "q = (1/5, 0, 0)", "equivalent_wavevectors": 2, "frequency_cm-1": 44, "speed_km_per_s": 2.8, "lifetime_ps": 7.5, "percent_of_heat": 2.5}], "heat_capacity_weighted_anharmonic_linewidth_percent_of_frequency": 3.4, "cubic_forces_at_classical_thermal_displacements_percent_of_harmonic": 14, "four_phonon_percent_of_heat_carrying_phonons_scattering": 20, "tunnelling_percent_of_conductivity": 36}, "structure": {"cell": {"a": 5.174, "b": 6.85, "c": 18.6, "beta": 90.11}, "sites": [["Na", "2e", 0, 0.0315, 0.25], ["Na", "4g", 0.248, 0.3543, 0.4677], ["Mg", "4g", 0.2304, 0.1779, 0.9085], ["P", "2f", 0.5, 0.7425, 0.25], ["P", "4g", 0.257, 0.4739, 0.63], ["P", "4g", 0.2735, 0.1214, 0.083], ["O", "4g", 0.016, 0.432, 0.891], ["O", "4g", 0.1004, 0.0254, 0.6197], ["O", "4g", 0.1573, 0.2165, 0.0165], ["O", "4g", 0.2884, 0.2993, 0.1438], ["O", "4g", 0.3059, 0.4022, 0.7103], ["O", "4g", 0.3386, 0.1465, 0.8019], ["O", "4g", 0.4478, 0.064, 0.4268], ["O", "4g", 0.4629, 0.3971, 0.5806]], "relaxed_in": "r²SCAN", "starting_structure": "a measured one from the Crystallography Open Database"}, "ground_state": {"method": "r²SCAN", "program": "dft", "energy_above_hull_meV_per_atom": 0, "magnetic_order": "none"}, "notes_on_the_results": {"notes": ["The direction of the lowest principal value lies 43° from a.", "The conductivity would be 21% higher without four-phonon scattering, and unchanged in the relaxation-time approximation.", "Our own correction for the longest sound waves, which phono3py's mesh samples poorly, gives 8% of the conductivity.", "The grains' walls are taken to scatter every phonon. The conductivity in grains includes 0.59 W/(m K) of tunnelling, which was calculated again with the walls' scattering added to the modes' widths. The values by axis within one grain include tunnelling.", "Tunnelling isn't calculated again for the mean values without four-phonon scattering and with one isotope of each element, but is held at 0.59 W/(m K).", "By the fitted force constants, the lowest optical mode at Γ is 48 cm⁻¹, moving the atoms mostly along b, with 57% of its kinetic energy on O (13% on O5) and 26% on P (14% on P2 and 12% on P3); and the lowest mode of the waves that double the cell, at q = (0, 0, 1/2), is 25 cm⁻¹, moving the atoms mostly along b, with 51% of its kinetic energy on O, 28% on P (12% on P2 and 12% on P3) and 12% on Na. Under 40 cm⁻¹ the fit can be off by tens of cm⁻¹, and can hide a weak instability. A mode can be low because its atoms are heavy, so these shares needn't show which atom is held most loosely.", "A separate calculation of its harmonic spectrum, by frozen waves, found no imaginary mode at its own wavevectors."]}, "run_times": {"this_property": ["Drawing of randomly displaced supercells: 12 s on 4 vCPUs (Intel Xeon).", "r²SCAN single point, 74 runs: from 9 s (156 atoms, 2 k-points) to 70 s (260 atoms, 2 k-points) on 16 vCPUs, summing to 41 min.", "r²SCAN DFPT permittivity and Born charges with their ground state (52 atoms, 16 k-points, further k-points of its own for the field's response): 88 s on 16 vCPUs (Intel Xeon).", "phono3py and FourPhonon, phonon Boltzmann transport with three-phonon scattering and randomly sampled four-phonon processes, after a fit of force constants to given forces (52 atoms, 75 three-phonon q-points): 38 min on 16 vCPUs (AMD EPYC).", "Together these used 21 vCPU-hours."]}}